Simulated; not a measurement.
{"film": "porous organosilicate glass (SiCOH) with two methyl groups to three Si", "guest": "Ge", "method": "Plane-wave PAW DFT in our DFT code, at Γ, in fixed periodic cells with one added atom of the guest. Many starts were proposed by a learned potential, and r²SCAN found every structure here, with a cutoff of 330 eV, coarse grids and a held total spin. Energies are single points at those structures, with a free spin and the program's search for lower electronic states, in r²SCAN, r²SCAN+rVV10 and PBEsol at 570 eV, and in HSE06 and DD-PBE0 at 510 eV. (The cutoffs are smooth, and the program's warnings quote their upper ends, 10% higher.) Another method may prefer another site, spin or path than r²SCAN's. DD-PBE0 is PBE0 with 1/ε∞ of exact exchange, here 0.54. A full shell with a wide gap was tested for a magnetic state only in r²SCAN. There is no spin–orbit coupling, and no thermal or zero-point term. A cell's highest filled and lowest empty Kohn–Sham levels are given where they lie at the guest, shifted for its images, which can put them outside the gap.", "cells": "The film is modelled by 5 periodic cells, with no surface, which were chosen from 12 for a low energy and a wide gap. Each was built from chosen groups, with no dangling bond, by Wooten, Winer and Weaire's bond switching on our own rough springs, at a chosen 1.12 g/cm³ and around a pore about 1 nm wide, so its chemistry is assumed, and a deposited film has more defects. The learned potential PET-MAD-S 1.6 then relaxed each, with or without a brief anneal, and kept whichever of 50 or more local disturbances lowered it, and r²SCAN+rVV10 relaxed it to zero stress. This record uses 3 of them.", "check_against_measurements": "We found no measured energy of solution or charge level to check these against. Ten ions' bonds in silica, two silicate glasses and As₂Se₃ were a mean of 3.7% from those in X-ray absorption, and mostly too long, which missed our mark of 3%. The measured ions have compensating charges nearby, which these lack, and six are in a glass of another composition.", "known_errors": "Cells scatter by a median 0.14 eV, and in 10 trials another seed's first search moved the stablest energy by a mean of 0.15 eV (each about 6% of a typical one), and at worst by 0.65 eV. In cells four times as large, 9 energies at charge +1 moved by a mean of 0.02 eV (about 1%), 16 at +2 by 0.10 eV (2%), and 10 at higher charges by 0.25 eV (5%), and at worst by 0.53 eV. About a tenth of charged sites have a potential that is centred away from the guest, and can be further off. VASP's r²SCAN, at the same structures, differed from 21 energies of solution by a mean of 0.04 eV (1.5%). A search twice as hard found a site over 0.1 eV lower for 16 of 81 charges, and ended that much higher for 3. Real films have rarer and deeper sites, and other defects, than a few small cells do, and their density may differ.", "film_alone": {"atoms_in_a_cell": {"Si": 27, "C": 18, "O": 45, "H": 54}, "density_g_per_cm3": 1.29, "r²SCAN_permittivity_at_Γ_as_a_median_of_three_cells": {"static": 2.59, "optical": 1.85}, "gap_at_Γ_eV": {"r²SCAN": 6.39, "r²SCAN+rVV10": 6.26, "PBEsol": 5.65, "HSE06": 7.02, "DD-PBE0": 10.24}}, "definitions": "An energy of solution is that of moving one atom from its own crystal (diamond-type Ge, relaxed in each semilocal method on a dense mesh), or from the vacuum, to the lowest site found in a cell. Any electrons go to or from the middle of that method's gap. A real contact sets another Fermi level, and each eV higher adds the charge × 1 eV, so a negative energy needn't mean that the metal dissolves. A charge is the whole cell's, and needn't be the guest's oxidation state. Its images are corrected by Kumagai and Oba's scheme. Charges from 0 to +2 were tried. A learned potential relaxed over 100 starts in a cell, in its voids and its bonds, and at each charge r²SCAN relaxed the lowest few and some others. The guest replaces no atom, so a slow reaction with the film could end lower. A charge has values only if r²SCAN leaves no loose electron, hole or spin in the film in at least half of the cells, though the film's own bonds may take up or give a pair of electrons. A level under 0 or over the gap lies in a band. Two of the film's atoms count as bonded up to 0.33 Å over their covalent radii's sum, unless both are Si, Ge, B or P and they share two or more N, O or C neighbours. A bond is listed as broken or made only if their distance also changes by over 0.5 Å, and a metal's contacts with metals, Si or Ge aren't listed.", "stablest_charge_at_mid-gap": {"r²SCAN": "0", "r²SCAN+rVV10": "0", "PBEsol": "0", "HSE06": "0", "DD-PBE0": "0"}, "its_mean_energy_of_solution_eV": {"from_its_crystal": {"r²SCAN": 1.78, "r²SCAN+rVV10": 1.77, "PBEsol": 1.76}, "from_the_free_atom": {"r²SCAN": -2.1, "r²SCAN+rVV10": -2.29, "PBEsol": -2.39, "HSE06": -1.9, "DD-PBE0": -1.96}}, "references'_moments_μB": {"the_free_atom": 2.0}, "mean_charge_levels_over_the_valence_edge_eV": {"r²SCAN": {"+2/+1": 1.57, "+1/0": 1.66}, "r²SCAN+rVV10": {"+2/+1": 1.62, "+1/0": 1.69}, "PBEsol": {"+2/0": 1.51}, "HSE06": {"+2/+1": 2.25, "+1/0": 2.43}, "DD-PBE0": {"+2/+1": 4.22, "+1/0": 4.36}}, "methods_agree_on": {"the_stablest_charge": true, "the_sign_from_its_crystal": true, "the_sign_from_the_free_atom": true}, "by_charge": {"0": {"mean_from_its_crystal_eV": {"r²SCAN": 1.78, "r²SCAN+rVV10": 1.77, "PBEsol": 1.76}, "mean_from_the_free_atom_eV": {"r²SCAN": -2.1, "r²SCAN+rVV10": -2.29, "PBEsol": -2.39, "HSE06": -1.9, "DD-PBE0": -1.96}, "r²SCAN_lowest_sites": {"cell 1": {"from_its_crystal_eV": 1.5, "the_same_in_VASP_6.6.1_eV": 1.52, "film's_bonds_changed": {"broken": {"C–H": 2}}, "neighbours_Å": "H 1.53, H 1.53, C 1.97, C 1.98", "guest's_Bader_charge_e": 1.44, "cell's_moment_μB": 0, "atoms_within_3.6_Å_of_the_guest_xyz": "H 0.39 0.11 -1.47; H -0.80 -1.29 0.19; C 1.63 -0.10 1.09; C -1.11 1.56 0.49; H 1.35 -0.53 2.06; H 2.32 -0.80 0.62; H -1.19 2.20 -0.39; H -2.12 1.22 0.75; H -2.71 -0.42 -1.23; Si -0.29 2.43 1.88; Si 2.43 1.55 1.35; H 1.14 -2.41 -1.84; O 1.26 2.68 1.45; O -0.32 1.46 3.19"}, "cell 2": {"from_its_crystal_eV": 1.46, "film's_bonds_changed": {"broken": {"C–H": 2}}, "neighbours_Å": "H 1.53, H 1.53, C 1.96, C 1.97", "guest's_Bader_charge_e": 1.45, "cell's_moment_μB": 0, "atoms_within_3.6_Å_of_the_guest_xyz": "H -0.57 0.16 -1.41; H -0.89 -0.99 0.76; C -0.08 1.73 0.92; C 1.84 -0.71 -0.12; H -1.12 1.87 1.24; H 2.51 0.10 0.15; H 2.03 -0.95 -1.17; H 0.14 2.52 0.20; H -1.15 -2.48 -1.35; Si 1.05 1.83 2.36; Si 2.21 -2.19 0.92; O 0.98 0.47 3.23"}, "cell 3": {"from_its_crystal_eV": 2.38, "film's_bonds_changed": {"broken": {"C–H": 1}}, "neighbours_Å": "H 1.59, C 2.03, O 2.37", "guest's_Bader_charge_e": 0.85, "cell's_moment_μB": 0, "highest_filled_level": {"over_the_film's_valence_edge_eV": 2.29, "share_on_the_guest": 0.55}, "lowest_empty_level": {"over_the_film's_valence_edge_eV": 5.71, "share_on_the_guest": 0.57}, "atoms_within_3.6_Å_of_the_guest_xyz": "H 0.93 0.61 1.14; C -0.54 -1.57 1.17; O 2.03 -1.00 -0.73; H 0.33 -2.23 1.21; H -0.65 -1.18 2.19; O 0.28 -2.57 -1.84; Si 1.71 -1.89 -2.09; Si -2.04 -2.54 0.76; H -2.25 -0.65 -2.43; Si 3.40 -0.60 0.12; H 2.91 1.70 0.86"}}}, "+1": {"mean_from_its_crystal_eV": {"r²SCAN": 3.31, "r²SCAN+rVV10": 3.21, "PBEsol": 3.17}, "mean_from_the_free_atom_eV": {"r²SCAN": -0.57, "r²SCAN+rVV10": -0.85, "PBEsol": -0.98, "HSE06": -0.82, "DD-PBE0": -1.2}, "r²SCAN_lowest_sites": {"cell 1": {"from_its_crystal_eV": 3.15, "the_same_in_VASP_6.6.1_eV": 3.17, "charge_correction_in_that_eV": 0.49, "film's_bonds_changed": "none", "neighbours_Å": "O 2.15, O 2.17", "guest's_Bader_charge_e": 0.77, "cell's_moment_μB": 1.0, "guest's_Hirshfeld_moment_μB": 0.76, "highest_filled_level": {"over_the_film's_valence_edge_eV": 1.71, "share_on_the_guest": 0.72}, "lowest_empty_level": {"over_the_film's_valence_edge_eV": 3.71, "share_on_the_guest": 0.67}, "atoms_within_3.6_Å_of_the_guest_xyz": "O 0.50 2.07 -0.29; O -0.08 0.45 2.12; O 0.25 -2.09 2.14; O 2.02 0.95 -2.05; Si 0.70 -0.80 2.96; O -1.53 2.42 1.31; Si -1.47 1.35 2.53; Si 1.86 2.34 -1.27; Si -0.36 3.24 0.55; O 0.77 -1.06 -3.04; H 2.64 -1.89 -0.75; H 2.86 -0.39 1.88; H -3.07 -0.26 1.64; Si 2.27 -0.50 -2.73"}, "cell 2": {"from_its_crystal_eV": 3.37, "charge_correction_in_that_eV": 0.5, "film's_bonds_changed": "none", "neighbours_Å": "O 2.19, O 2.29, O 2.42", "guest's_Bader_charge_e": 0.75, "cell's_moment_μB": 1.0, "guest's_Hirshfeld_moment_μB": 0.83, "highest_filled_level": {"over_the_film's_valence_edge_eV": 1.56, "share_on_the_guest": 0.79}, "lowest_empty_level": {"over_the_film's_valence_edge_eV": 3.63, "share_on_the_guest": 0.75}, "atoms_within_3.6_Å_of_the_guest_xyz": "O 1.25 -1.44 1.07; O 2.20 0.60 0.15; O -1.05 -2.10 0.56; Si 2.77 -0.75 0.93; Si 0.26 -2.75 1.29; O -3.15 -0.71 0.05; H 0.66 2.95 -1.21; Si 2.72 2.17 -0.12; Si -2.67 -2.23 0.26"}, "cell 3": {"from_its_crystal_eV": 3.4, "charge_correction_in_that_eV": 0.52, "film's_bonds_changed": "none", "neighbours_Å": "O 2.13, O 2.15", "guest's_Bader_charge_e": 0.76, "cell's_moment_μB": 1.0, "guest's_Hirshfeld_moment_μB": 0.82, "highest_filled_level": {"over_the_film's_valence_edge_eV": 1.55, "share_on_the_guest": 0.77}, "lowest_empty_level": {"over_the_film's_valence_edge_eV": 3.56, "share_on_the_guest": 0.65}, "atoms_within_3.6_Å_of_the_guest_xyz": "O -0.30 1.91 -0.91; O -0.44 1.50 1.48; Si -0.51 2.84 0.47; O 0.73 0.64 -2.88; O -0.09 -0.37 3.17; H 3.22 -0.13 0.35; Si 0.29 2.14 -2.48; Si -0.71 1.11 3.07; H 1.03 -2.37 -2.39"}}}, "+2": {"mean_from_its_crystal_eV": {"r²SCAN": 4.93, "r²SCAN+rVV10": 4.72, "PBEsol": 4.4}, "mean_from_the_free_atom_eV": {"r²SCAN": 1.06, "r²SCAN+rVV10": 0.66, "PBEsol": 0.25, "HSE06": 0.44, "DD-PBE0": -0.3}, "r²SCAN_lowest_sites": {"cell 1": {"from_its_crystal_eV": 4.98, "the_same_in_VASP_6.6.1_eV": 5.03, "charge_correction_in_that_eV": 2.15, "film's_bonds_changed": "none", "neighbours_Å": "O 2.10, O 2.10, O 2.14", "guest's_Bader_charge_e": 1.43, "cell's_moment_μB": 0, "lowest_empty_level": {"over_the_film's_valence_edge_eV": 2.35, "share_on_the_guest": 0.54}, "atoms_within_3.6_Å_of_the_guest_xyz": "O -2.06 0.02 -0.41; O -0.13 -1.95 0.76; O -0.10 0.63 2.04; O -0.85 -1.21 -2.28; O 2.33 0.43 1.37; H 0.06 1.80 -2.24; O 1.30 -2.26 -1.34; Si 1.25 -2.77 0.18; Si -2.37 -1.01 -1.76; Si 1.47 0.95 2.66; Si -1.61 0.42 2.78; O -1.92 -1.15 2.52; Si -1.26 -2.52 1.95; O -2.60 1.29 1.83; Si -3.29 0.93 0.41; O 2.45 -2.17 1.06; Si 0.28 -2.36 -2.64"}, "cell 2": {"from_its_crystal_eV": 4.57, "charge_correction_in_that_eV": 1.71, "film's_bonds_changed": {"broken": {"Si–C": 1}, "made": {"Si–O": 1}}, "neighbours_Å": "C 1.96, O 2.16, O 2.27", "guest's_Bader_charge_e": 1.14, "cell's_moment_μB": 0, "highest_filled_level": {"over_the_film's_valence_edge_eV": -1.2, "share_on_the_guest": 0.48}, "lowest_empty_level": {"over_the_film's_valence_edge_eV": 2.73, "share_on_the_guest": 0.62}, "atoms_within_3.6_Å_of_the_guest_xyz": "C -0.72 0.61 1.72; O -1.82 0.47 -1.06; O 0.02 2.09 -0.88; H -1.24 -0.24 2.18; H 0.12 0.87 2.37; H -1.41 1.44 1.64; Si -1.49 2.00 -1.62; H 0.12 -2.03 -2.36; O -2.51 -1.93 -0.59; Si -3.17 -0.52 -0.97; O 2.04 2.62 0.70; Si 1.00 3.32 -0.36"}, "cell 3": {"from_its_crystal_eV": 5.25, "charge_correction_in_that_eV": 2.02, "film's_bonds_changed": "none", "neighbours_Å": "O 2.06, O 2.07, O 2.26, O 2.28", "guest's_Bader_charge_e": 1.42, "cell's_moment_μB": 0, "lowest_empty_level": {"over_the_film's_valence_edge_eV": 2.54, "share_on_the_guest": 0.54}, "atoms_within_3.6_Å_of_the_guest_xyz": "O -1.53 1.38 -0.01; O 1.53 0.86 1.09; O -1.01 0.19 2.01; O 1.15 1.56 -1.19; Si -1.92 1.52 1.63; Si 2.23 1.96 -0.01; O -0.98 1.36 -2.50; Si -0.55 -1.16 2.89; O 1.06 -1.03 2.82; Si 0.63 1.51 -2.78; H -2.98 -1.23 -0.20; O -1.02 -2.39 1.98; Si -2.02 2.10 -1.49; Si 2.18 0.10 2.49; H 0.98 -0.88 -3.14; H -2.07 -2.54 -0.99"}}}}, "doubts": ["Some of these results are doubtful; see the notes after them."], "notes_on_the_results": {"doubts": ["No lower charge than the stablest was tried."]}, "run_times": ["relaxations with a learned potential, and not DFT, 18 runs (145 atoms): 6 to 44 s each on one shared H100.", "relaxations at each charge, in r²SCAN at the searches' cutoff, in our DFT code, 3 runs (145 atoms): 2,551 to 5,843 s each on 8 vCPUs (Intel Xeon).", "single points in r²SCAN, then r²SCAN+rVV10, then PBEsol, with the search for lower states, in our DFT code, 12 runs (144 to 145 atoms): 53 to 351 s each on 8 vCPUs (AMD EPYC, AMD EPYC 9755).", "single points in HSE06, then DD-PBE0, with the search for lower states, in our DFT code, 3 runs (144 atoms): 16 to 21 s each on one H200.", "relaxations at each charge, in r²SCAN at the searches' cutoff, in our DFT code, 2 runs (145 atoms): 423 to 437 s each on 4 vCPUs (AMD EPYC 9755).", "single points in HSE06, then DD-PBE0, with the search for lower states, in our DFT code, 9 runs (145 atoms): 16 to 37 s each on one H100.", "relaxations of the film with the guest taken out, in r²SCAN at the searches' cutoff, in our DFT code, 3 runs (144 atoms): 355 to 485 s each on 4 vCPUs (AMD EPYC 9755).", "single points in r²SCAN, with the search for lower states, in our DFT code, 2 runs (144 atoms): 90 to 145 s each on 8 vCPUs (AMD EPYC 9755).", "the free atom in r²SCAN, in our DFT code (1 atoms): 193 s on 8 vCPUs (AMD EPYC).", "the free atom in r²SCAN+rVV10, in our DFT code (1 atoms): 156 s on 8 vCPUs (AMD EPYC).", "the free atom in PBEsol, in our DFT code (1 atoms): 48 s on 8 vCPUs (AMD EPYC).", "the free atom in HSE06, in our DFT code (1 atoms): 116 s on 8 vCPUs (AMD EPYC).", "the free atom in DD-PBE0, in our DFT code (1 atoms): 236 s on 8 vCPUs (Intel Xeon).", "the guest's own crystal, relaxed in r²SCAN, in our DFT code (2 atoms): 9 s on 8 vCPUs (AMD EPYC).", "the guest's own crystal, relaxed in r²SCAN+rVV10, in our DFT code (2 atoms): 16 s on 8 vCPUs (AMD EPYC).", "the guest's own crystal, relaxed in PBEsol, in our DFT code (2 atoms): 8 s on 8 vCPUs (AMD EPYC)."]}